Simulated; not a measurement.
{"formula": "YbAg2", "space_group": "Imma", "property": "plasma frequency and Fermi velocity", "method": {"name": "r²SCAN", "program": "The DFT code and BoltzTraP2 26.3.1", "known_error": "In our tests on 28 metals, its plasma frequencies missed the measured ones by 13% in the median and were mostly too high, most of all in the magnets Fe and FeSn, at 1.7 and 2.6 times the measured."}, "notes": ["BoltzTraP2 interpolated the bands from 1718 irreducible k-points. The sums over the Fermi surface are at 300 K, without spin–orbit coupling. The plasma frequency is Drude's, unscreened. All electrons are taken to have one mean free path λ, which isn't calculated. Correlations that make electrons heavier are left out.", "The remaining notes are on the crystal's structure and ground state.", "r²SCAN binds trivalent Yb too weakly, by about 0.6 eV for each Yb atom beyond its usual error, and divalent YbCl₂ by 0.4, in our tests against measurement. It also puts Yb's filled 4f levels too high, which narrows the gap of a compound of divalent Yb or closes it."], "caution": "The crystal's structure or ground state is in some doubt; see the notes after the results.", "structure": {"cell": {"a": 4.641, "b": 7.084, "c": 8.127}, "sites": [["Yb", "4e", 0, 0.25, 0.0441], ["Ag", "8h", 0, 0.0463, 0.6625]], "relaxed_in": "r²SCAN", "starting_structure": "a calculated one from the Materials Project"}, "values": {"plasma_frequency_eV": 4.01, "rms_fermi_velocity_1e5_m_per_s": 5.12, "resistivity_times_mean_free_path_1e-16_ohm_m2": 16.7, "lowest_plasma_frequency_eV": 3.74, "highest_plasma_frequency_eV": 4.49, "resistivity_times_mean_free_path_along_best_axis_1e-16_ohm_m2": 13.0, "resistivity_times_mean_free_path_along_worst_axis_1e-16_ohm_m2": 21.1}, "ground_state": {"method": "r²SCAN", "program": "dft", "energy_above_hull_meV_per_atom": 0, "magnetic_order": "none"}, "notes_on_the_results": {"notes": ["The plasma frequency is 4.49 eV along a, 3.75 along b and 3.74 along c, with a root mean square of 4.01. On their own k-mesh, these sums have 0.52 states per eV and atom at the Fermi level.", "The resistivity times λ is 13.0 × 10⁻¹⁶ Ω m² along a, 18.2 along c and 21.1 along b, with a harmonic mean of 16.7.", "The remaining notes are on the crystal's structure and ground state.", "Only estimates put some other structures of this formula higher, so one may still be lower. They rest partly on a stored DFT result in the DFT code's r²SCAN+D4, shifted by a fit to the scale of the DFT code's r²SCAN, and partly on a structure that a learned potential relaxed, and DFT didn't.", "Spin–orbit coupling takes the ground state's density of states at the Fermi level from 0.57 to 1.26 per eV per atom. So large a change may come from a sharp peak, and is then unreliable."]}, "run_times": {"this_property": ["r²SCAN single point with band energies (6 atoms, 360 k-points, bands at 106 k-points): 33 s on 4 vCPUs (AMD EPYC).", "r²SCAN single point with band energies, 7 runs (6 atoms, 360 k-points): from 11 s (bands at 320 k-points) to 36 s (bands at 698 k-points) on 16 vCPUs (AMD EPYC), summing to 2.3 min.", "BoltzTraP2, band interpolation and Boltzmann transport, 4 runs (6 atoms, 17 bands): from 15 s (106 irreducible k-points) to 33 s (1,718 irreducible k-points) on 4 vCPUs (AMD EPYC), summing to 1.8 min.", "Together these used 45 vCPU-minutes."]}}